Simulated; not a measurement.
{"formula": "ScInSnBr6", "space_group": "P312", "property": "band gap", "method": {"name": "HSE06, without phonons or spin–orbit coupling, but for the values that name the coupling", "program": "dft", "known_error": "In our tests on 31 oxides and halides of Zn, Cd, Ga, In, Ge, Sn or Sb, HSE06's gap was nearly always narrower than the measured one, by 0.55 eV on average."}, "notes": ["HSE06's band edges were sought on its k-mesh, at points where the ground state's bands lie at or near their edges, and where its own levels pointed to a narrower gap. So a place that symmetry doesn't fix is usually taken from those bands, and is only rough.", "The change that spin–orbit coupling makes to the gap is from HSE06 made self-consistent with it.", "Coordinates of k are in the reciprocal axes of the conventional cell."], "values": {"band_gap_eV": 3.0, "gap_type": "indirect", "valence_top_at": "Γ", "conduction_bottom_at": "near k = (0.39, −0.19, 0.44)", "least_direct_gap_eV": 3.15, "least_direct_gap_at": "near k = (0, 0, 0.11)", "band_gap_with_spin_orbit_eV": 2.95, "least_direct_gap_with_spin_orbit_eV": 3.08}, "structure": {"cell": {"a": 7.313, "c": 6.682}, "sites": [["Sc", "1a", 0, 0, 0], ["In", "1d", "1/3", "2/3", 0.5], ["Sn", "1e", "2/3", "1/3", 0], ["Br", "6l", 0.3029, 0.0181, 0.234]], "relaxed_in": "r²SCAN+rVV10", "starting_structure": "a calculated one from the Alexandria database"}, "ground_state": {"method": "r²SCAN+rVV10", "program": "dft", "energy_above_hull_meV_per_atom": 44, "band_gap_eV": 2.26, "band_gap_with_spin_orbit_eV": 2.23, "magnetic_order": "none"}, "run_times": {"this_property": ["HSE06 single point with band energies, 2 runs (9 atoms): 12 s (12 k-points, bands at 2 k-points) and 28 s (4×4×4 k-mesh, bands at 5 k-points) on 16 vCPUs (AMD EPYC).", "HSE06+SOC single point with band energies (9 atoms, 12 k-points, bands at 2 k-points): 65 s on 16 vCPUs (AMD EPYC).", "Together these used 28 vCPU-minutes."]}}